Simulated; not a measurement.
{"formula": "YRu2", "space_group": "P6_3/mmc", "property": "optical response and colour of a metal", "method": {"name": "r²SCAN", "program": "dft", "known_error": "In our tests on 21 metals, its reflectance near 633 nm missed the measured one by 4 percentage points in the median, but by 19 to 28 in copper, TiN and AuAl₂, and in an earlier test by 38 in VN."}, "notes": ["The spectrum is that of independent particles, without local fields or spin–orbit coupling. The free electrons' damping isn't calculated, but taken as 0.1 eV. The transitions between bands are smeared by 0.1 eV, and their lifetimes, which would smooth peaks and dips, are left out.", "A reflectance is a flat surface's at normal incidence, and the colour is that of its mirror reflection in daylight. They and ε are means over polarisations. The film is free-standing and has that mean ε, and the sunlight is AM1.5G. The sphere is far smaller than the wavelength, and a value for a range is a mean over photon energy.", "These are the figures of the magnetic order that is given, and can change much with that order. The plasma energy and colour can be far off if the moments are false.", "The lowest plasmon is taken as the first energy at which ε₁ rises through zero with an ε₂ under 2, or under 5 if that zero is sharp. The strongest peak of energy loss can lie far higher. Over 8 eV ε₁ often grazes zero, so the plasmon can be many eV wide, and another zero could have counted. Its energy hasn't been tested against measurement."], "caution": "The crystal's structure or ground state is in some doubt; see the notes after the results.", "structure": {"cell": {"a": 5.223, "c": 8.95}, "sites": [["Y", "4f", "1/3", "2/3", 0.0677], ["Ru", "2a", 0, 0, 0], ["Ru", "6h", 0.8296, 0.6592, 0.25]], "relaxed_in": "r²SCAN", "starting_structure": "a calculated one from the Materials Project"}, "values": {"unscreened_plasma_energy_of_free_electrons_eV": 3.96, "least_unscreened_plasma_energy_over_polarisations_eV": 3.76, "polarisation_of_plasmon_and_onset": "along c", "lowest_plasmon_eV": 10.14, "interband_onset_eV": null, "reflectance_percent": {"450 nm": 61, "550 nm": 65, "633 nm": 66, "650 nm": 67}, "permittivity_at_633_nm": {"ε1": -7.6, "ε2": 35}, "interband_ε2": {"0.5 eV": 69, "0.75 eV": 66, "1 eV": 51, "1.25 eV": 44, "1.5 eV": 42, "2 eV": 34, "3 eV": 20, "5 eV": 7.3}, "plasmonic_quality_−ε1/ε2_at_633_nm": 0.22, "colour_CIELAB": {"L*": 84, "a*": 1, "b*": 3, "C*": 3}, "sunlight_absorbed_by_an_opaque_piece_percent": 35, "daylight_through_a_10_nm_film_percent": 14, "width_of_hyperbolic_range_eV": 0.0, "absorption_of_a_small_sphere_in_water_um2_per_um3": {"400 to 700 nm": 11, "700 to 1350 nm": 3.2}, "mean_interband_ε2_from_800_to_2500_nm": 54}, "ground_state": {"method": "r²SCAN", "program": "dft", "energy_above_hull_meV_per_atom": 0, "magnetic_order": "ferromagnetic", "kind_of_order_is_decided_in_this_method": false}, "notes_on_the_results": {"notes": ["The free electrons' plasma energy is 3.96 eV (3.8 across c and 4.3 along c). The plasmon is given for light polarised along c, where the crystal conducts best. That polarisation's ε₁ first rises through zero at 0.94 eV, but with an ε₂ of 44 that is too damped to count as a plasmon. The lowest zero that is sharp, or has little loss, is the plasmon at 10.14 eV.", "For light polarised along c, the ε₂ of the transitions between bands is already over 1 at 0.3 eV, the lowest energy that is looked at, so no onset is given. A clear window, in which it stays under 1 just above the plasmon, is looked for only where the plasmon lies under 5 eV.", "At 633 nm, depending on the polarisation, it reflects 68% across c and 63% along c, a contrast of 4 points by the unrounded values.", "The absorption of a small sphere of it in water has no strong, clear peak between 0.5 and 5 eV, but rises to 71 μm² per μm³ by 5 eV. The sphere's plasmon needs ε₁ near −3.5 and a small ε₂.", "From 1.42 eV to 1.85 eV, ε₁ is negative for one polarisation and positive for another, and that is the widest of several such stretches. But to count as hyperbolic it has to be larger in size than ε₂ in both, and no such range is 0.05 eV wide. Within that stretch it comes nearest at 1.74 eV, where ε is −4.9 + 44i across c and 4.7 + 40i along c.", "The remaining notes are on the crystal's structure and ground state.", "Learned potentials relaxed some other structures of this formula and put them higher, and DFT didn't calculate them, so one may still be lower.", "The magnetic order is undecided, since the lowest states are too close to rank with confidence. DFT often gives a metal weak moments that the real one lacks, so this one's may not be real."]}, "run_times": {"this_property": ["r²SCAN single point with independent-particle optics (12 atoms, 600 k-points, 123 empty bands, spin-polarised): 25 min on 16 vCPUs (AMD EPYC)."]}}